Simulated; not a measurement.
{"formula": "TlLuTe2", "space_group": "R-3m", "property": "point defect", "of": {"defect": "interstitial Lu"}, "method": {"name": "HSE06 supercell at one k-point, with the atoms held where r²SCAN+rVV10 left them after a search in PBEsol, and corrected for its size", "program": "VASP 6.6.1, with our DFT code for the band gap and the permittivities, our DFT code for the step to the valence-band top, and pydefect 0.10.1 for the correction", "known_error": "This sort of defect wasn't checked systematically, but donors' levels deeper than 0.1 eV were 0.3 eV from measured ones on average, and anion vacancies' 0.5 eV. Any check of this hybrid's levels against measurement, here or in the notes, used r²SCAN's step from the supercell's highest filled level to the valence-band top. None was repeated with the hybrid's own step, which is used here. That step is calculated in our DFT code, and is taken to be the same in VASP."}, "notes": ["Charges from +3 to +1 were calculated, in a supercell of 48 atoms whose images lie 12.1 Å apart. There, at one mean-value k-point, away from Γ, VASP relaxed nine defect structures with PBEsol, and then, with r²SCAN+rVV10, the best at each charge that the defect held. A relaxation stops, often at its first step in the second functional, once it is predicted to gain under 4 meV more in the first or 8 meV in the second, and that gain is counted. One that runs out of steps may have up to 50 meV left. The size correction (after Kumagai and Oba) uses a static permittivity of 19 to 23 by axis.", "Each charge's spin was chosen at a k-point that splits degenerate levels, and in PBEsol unless another came close there, so a higher one may be the true one. Only its likeliest places were calculated, so a lower one may have been missed. Only the nearest neighbours are listed, so longer bonds may be left out.", "A shallow level's depth isn't the hybrid's own, since the model takes its mass and permittivity from the study in r²SCAN.", "The remaining notes are on the crystal's structure and ground state.", "Without spin–orbit coupling, a narrow gap in r²SCAN+rVV10 of a compound of Sb, Te, Hg or Tl can be too wide as well as too narrow.", "With spin–orbit coupling a gap in r²SCAN+rVV10 is usually too narrow, so it needn't be nearer the real one than the gap without."], "caution": "Some of these results are doubtful; see the notes after them.", "structure": {"cell": {"a": 4.336, "c": 24.289}, "sites": [["Tl", "3a", 0, 0, 0], ["Lu", "3b", 0, 0, 0.5], ["Te", "6c", 0, 0, 0.2369]], "relaxed_in": "r²SCAN+rVV10", "starting_structure": "a calculated one from the Materials Project"}, "values": {"host_band_gap_eV": 0.96, "stable_charges": [3, 2, 1, 0], "further_charges_may_be_stable": true, "transition_levels": [{"charges": "+3/+2", "above_valence_band_eV": 0.05, "below_conduction_band_eV": 0.91}, {"charges": "+2/+1", "above_valence_band_eV": 0.31, "below_conduction_band_eV": 0.65}, {"charges": "+1/0", "above_valence_band_eV": 0.95, "below_conduction_band_eV": 0.01, "kind": "shallow donor"}]}, "ground_state": {"method": "r²SCAN+rVV10", "program": "our DFT code", "energy_above_hull_meV_per_atom": 0, "magnetic_order": "none"}, "notes_on_the_results": {"notes": ["VASP then ran HSE06 on three of the defect's structures and on the perfect cell, with the atoms held. Those are the states that were stable in r²SCAN or might become so, and the hybrid hasn't tested any other charge. The valence-band top is the perfect cell's highest level, moved by HSE06's own step from its k-point to the true top, and the gap of 1.0 eV is HSE06's by our DFT code. These values leave out spin–orbit coupling, which narrows the ground state's gap by 0.14 eV. The step from the perfect cell's highest filled level to the valence-band top is 0.84 eV, by two HSE06 runs in our DFT code on r²SCAN+rVV10's structures: the perfect supercell at its one k-point, and the crystal's own cell on a k-mesh. Having only one k-point shifts that level, usually downwards through the exact exchange, and counting the step from it cancels that error.", "As the Fermi level rises through the gap, the defect's charge goes from +3 to +2, then +1, then 0. (+3/+2) lies 0.05 eV above the valence-band top and 0.91 eV below the conduction-band bottom. (+2/+1) lies 0.31 eV above the valence-band top and 0.65 eV below the conduction-band bottom. (+1/0) is shallow: no supercell had that charge, and a hydrogen-like model with a calculated band mass of 0.44 free-electron masses binds it by roughly 0.014 eV. No negative state was found to be stable in the gap.", "Counting from the valence-band top, the study from r²SCAN+rVV10's energies, in the same gap, has (+2/+1) at 0.58 eV; (+1/0) shallow, about 0.014 eV from the conduction-band bottom by a hydrogen-like model. Not all of that study's levels are settled.", "At a charge of +3, it has 4 Te at 2.92 to 2.96 Å, 3 Tl at 3.14 Å and 1 Lu at 3.54 Å. At a charge of +2, with one unpaired electron and 53% of the atoms' spin on two Lu, it has 4 Te at 2.97 Å, 3 Tl at 3.13 to 3.16 Å and 1 Lu at 3.51 Å. At a charge of +1, it has 4 Te at 2.93 to 3.02 Å and 3 Tl at 3.15 to 3.18 Å.", "No run was made at a charge of 0, so a deeper state there isn't ruled out. No run was made at a negative charge, since the search stops where PBEsol shows no level of the defect's own for more electrons, so such a state isn't ruled out. That near the valence-band top, and at so high a charge, (+3/+2) may not lie in the gap at all, given the error of the correction for the cell's size. No search was made for a distortion that traps its electron on the host's atoms, and one so light is taken to stay free."]}, "run_times": {"this_property": ["Our DFT code, r²SCAN single point, 2 runs (4 atoms): 6 s (81 k-points) and 7 s (338 k-points) on 4 vCPUs.", "Our DFT code, r²SCAN single point with band energies, 2 runs (4 atoms, 196 k-points): 7 s (bands at 14 k-points) and 10 s (bands at 99 k-points) on 4 vCPUs.", "Our DFT code, HSE06 single point with band energies (4 atoms, 108 k-points, bands at 3 k-points): 43 s on 16 vCPUs (Intel Xeon).", "Our DFT code, r²SCAN single point with band energies (4 atoms, 196 k-points, bands at 4 k-points): 11 s on 4 vCPUs (Intel Xeon).", "Our DFT code, r²SCAN DFPT Γ-point phonons, permittivity and Born charges with their ground state (4 atoms, 108 k-points, 256-point k-mesh for the density and further k-points of its own for the field's response): 3.2 min on 4 vCPUs (Intel Xeon).", "pydefect, finite-size charge corrections, 15 runs: 2 to 3 s each on 4 vCPUs (AMD EPYC), summing to 32 s.", "Our DFT code, HSE06 single point of the perfect supercell for the step to the valence-band top (48 atoms, 1 k-point): 16 s on 16 vCPUs (Intel Xeon).", "Our DFT code, HSE06 single point with band edges for the step to the valence-band top (4 atoms, 147 k-points): 7 s on 16 vCPUs (Intel Xeon).", "Its runs, timed or not, include those on the perfect crystal, and the semilocal search for the defect's structures."]}}